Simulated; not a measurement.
{"formula": "KNaGdNbO5", "space_group": "P4/nmm", "property": "band gap and magnetic moments under pressure", "method": {"name": "r²SCAN, from cells of slightly less and more volume with the shape and atoms relaxed, at 0 K", "program": "dft", "known_error": "In our tests of r²SCAN on nine mostly stiff crystals without moments, the gap's dE/d ln V was on average 1.0 eV from the measured one and its dE/dP 7 meV per GPa, though a soft crystal's error per GPa can be many times that, and those tests say nothing of a magnet's slopes."}, "notes": ["The remaining notes are on the crystal's structure and ground state.", "In a wide-gap oxide of Ti, V, Nb, Ta, Mo or W, the gap in r²SCAN is typically 0 to 15% below the measured edge of absorption, by our tests.", "r²SCAN can choose the wrong magnetic order, or give one to a crystal that really has none."], "caution": "Some of these results are doubtful; see the notes after them.", "values": {"gap_slope_with_pressure_meV_per_GPa": 3.4, "gap_slope_with_log_volume_eV": -0.28, "least_direct_gap_slope_with_log_volume_eV": -0.29, "log_moment_slope_with_log_volume": 0.02, "hydrostatic_bulk_modulus_GPa": 84.2}, "structure": {"origin_choice": 2, "cell": {"a": 5.659, "c": 8.219}, "sites": [["K", "2a", 0.75, 0.25, 0], ["Na", "2c", 0.25, 0.25, 0.2415], ["Gd", "2b", 0.75, 0.25, 0.5], ["Nb", "2c", 0.25, 0.25, 0.74], ["O", "2c", 0.25, 0.25, 0.9643], ["O", "8j", 0.0179, 0.0179, 0.6675]], "relaxed_in": "r²SCAN", "starting_structure": "a calculated one from the Materials Project"}, "ground_state": {"method": "r²SCAN", "program": "dft", "energy_above_hull_meV_per_atom": 0, "band_gap_eV": 3.61, "magnetic_order": "ferromagnetic", "kind_of_order_is_decided_in_this_method": false}, "notes_on_the_results": {"notes": ["With 2% less and more volume (steps of 0.02 in ln V), and the shape and atoms relaxed, in the same magnetic order, the pressure changes by +1.78 and −1.59 GPa, which is a bulk modulus of 84.2 GPa. Each 1% of volume changes a by 0.25% and c by 0.51%.", "The r²SCAN gap changes by +3 meV when squeezed and by −9 meV when stretched, so dE/d ln V is −0.28 eV and dE/dP is 3.4 meV per GPa. The two sides differ, so that slope is rough.", "The gap stays direct, so the least direct gap has nearly the same slope.", "The integral of the spin density's size, which is 0.78 μB per atom, changes by −0.03% when squeezed and by +0.03% when stretched, so d ln m/d ln V is 0.02. The net moment doesn't change.", "A slope of under 1 eV in the volume is within the method's error, so even its sign is unsure.", "The remaining notes are on the crystal's structure and ground state.", "The magnetic order is undecided, since the lowest states are too close to rank with confidence.", "The gap depends on the order: in r²SCAN and on the same k-points, another state, with opposed spins and no net moment, has a gap that is 0.31 eV wider."]}, "run_times": {"this_property": ["r²SCAN relaxation in a fixed cell, 5 runs (18 atoms, 150 k-points, spin-polarised): from 18 s (3 steps) to 33 s (6 steps) on 16 vCPUs (AMD EPYC), summing to 2.2 min.", "r²SCAN single point with band energies, 3 runs (18 atoms, 150 k-points, spin-polarised): from 15 s (bands at 16 k-points) to 18 s (bands at 27 k-points) on 16 vCPUs (AMD EPYC), summing to 51 s.", "Together these used 49 vCPU-minutes."]}}